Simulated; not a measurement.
{"title": "Selective deposition: binding and first reactions of Hhfac [hexafluoroacetylacetone (enol)] on bare Ru(0001)", "notation": "A star marks what is bound to the surface. hfac is hexafluoroacetylacetonato.", "series": [{"series": "Selective deposition: Hhfac [hexafluoroacetylacetone (enol)] on each surface", "what_changes": "the surface"}, {"series": "Selective deposition: each inhibitor on bare Ru(0001)", "what_changes": "the inhibitor"}], "method": {"slab": "The slab was cut from the bulk crystal, with 4 atomic layers. The lowest 2 are held at the bulk's places. For this record DFT relaxed all but the 32 held atoms of the slab's 64 (Ru₆₄), in a periodic cell of 10.79 by 10.79 Å at 120° (1.01 nm²) that is 27.5 Å high.", "dft": "Plane-wave PAW DFT, with a cutoff of 570 eV (around which the plane waves fade out), a 3×3 mesh of k-points shifted from Γ by 0.5 and 0.5 of a step, Gaussian smearing of 0.2 eV and a dipole correction. Each gas is one molecule in a box, at the same cutoff. Structures were converged on r²SCAN+rVV10's own forces, to 0.03 eV/Å unless a doubt says otherwise, by our optimiser, in which a learned potential only chooses the next point. Each energy is then a single point with a search for lower electronic states, magnetic ones included. The values in optB88-vdW, rev-vdW-DF2 and RPBE are such single points on r²SCAN+rVV10's structures, and not those methods' own minima or saddles. RPBE has no dispersion term, so can put a state that dispersion binds, as it does a large adsorbed molecule, far too high.", "search_for_poses": "Poses of the whole molecule were proposed by the learned potential PET-MAD-S 1.6.0 and another learned potential, from 240 starts and by brief heating. DFT relaxed 5 of the lowest. The bound state is the lowest that stayed whole, of those and of the reactions' own starts, and a lower one may exist.", "search_for_reactions": "The sorts of reaction were chosen by rule, from the molecule's groups and the face's sites. Each was searched with the potential PET-MAD (PET-MAD-S 1.6, learned from r²SCAN without spin), with D3(BJ) added, from many docked starts at a few sites of each kind and from the lowest poses, by climbing from half-made bonds and by driving them. DFT followed the likeliest paths of the likeliest sorts, going by their tops and by how firmly their products are held. A product is its own path's, and a lower one may lie at another site. A saddle has a negative curvature in DFT, and was followed down on both sides. No barrier was searched for between the gas, the bound state and a path's own start. A lower path, or another reaction altogether, may exist.", "warnings": "The optimiser's points go through the program's interface for dynamics, which can warn of a trajectory's energy whenever the search jumps to an unrelated structure. A real change of electronic state at a given structure shows against its single point, and is then listed as a doubt.", "states": "All of these are r²SCAN+rVV10's, unless a key names another method. An atom's number is its place in the cell, and a bonded neighbour is any atom within about 1.3 times the sum of the covalent radii, which at a saddle can be a mere contact. Energies count from the surface before the step, with any arriving gas far away. An imaginary wavenumber is from DFT's curvature along a direction that the optimiser's model gave, so its size is a lower limit. Where a molecule has no bound empty level, its LUMO is a state of its box. A d band's centre is taken from 10 eV below the Fermi level to 5 eV above. The dipole is the whole cell's, and is positive where its positive end is on top. Lists of vibrations hold the other atoms still, and so can give a smaller imaginary one. Positions are those of the molecule and the atoms that hold it, with the vacuum along +z."}, "known_errors": ["This method's transition states missed our check against measurements: r²SCAN+rVV10 put 18 of 19, mostly of small molecules on silicon and metals, lower against the gas than experiments do, and was off by 0.38 eV on average (76% of their mean size, or 3.7 decades in a rate at 250 °C), and rev-vdW-DF2 by 0.30 eV (59%). A second check judged r²SCAN+rVV10's mean errors by pass marks that we fixed beforehand. Its measurements are mostly of small molecules, and its desorptions mostly of weakly bound ones, near 200 K. The 55 free-energy barriers to desorption from metals were 22% off, mostly too high, which passes, but is no better than guessing one value for all (rev-vdW-DF2 was 30% off, mostly too low, and misses). Without Au and Ag r²SCAN+rVV10's error is 32%, which would miss. The 31 on bare oxides and graphite were 18% off, which passes (rev-vdW-DF2 was 29% off, and misses). The 20 prefactors of desorption were 1.5 decades off, mostly too high, which only just passes, but is no better than guessing one value for all. The 16 free-energy barriers to a first reaction on metals were 26% off, mostly too low, which misses (rev-vdW-DF2 was 26% off, mostly too low, and misses). The 14 free-energy barriers to a layer's decomposition on metals were 51% off, mostly too high, which misses, and is no better than guessing one value for all (rev-vdW-DF2 was 50% off, and misses). The worst was four times too high, in a perfect layer that left its fragments no free site, and 3 more layers gave no value. The 10 chances that a precursor reacts at a collision were 4.2 decades off, too high in 8, which misses, and is no better than guessing one value for all (rev-vdW-DF2 was 4.0 decades off, too high in 8, and misses). About half of those references are our estimates from the dose that saturates a face, whereas the calculation is for its best site. The 12 chances that H₂ or CH₄ reacts at a collision with a metal were 1.6 decades off, too high in 12, which passes (rev-vdW-DF2 was 1.0 decades off, too high in 10, and passes). The 43 full layers' densities were 27% off, which misses. On metals the outcome was right for 42 of 43 molecules that react on heating, and 18 of 27 that leave whole, which misses. Another 5 of its slowest cases hadn't ended. No rate was checked for a precursor of Mo, Ru or Hf, on a native oxide, or for any precursor on a layer.", "In r²SCAN+rVV10, 39 bound states moved by 0.02 eV on average (1% of the binding), and by 0.2 eV at most. The tops of 34 fastest reactions moved by 0.11 eV (11% of the barrier): four were lower by 0.1 to 0.5 eV, and three were higher, the worst by 0.8 and 1.2 eV. Once a slower reaction's top fell by 0.5 eV, which made it the fastest. Both searches share their potentials and their rules for sites, so they can miss the same path.", "Outside the rates, energies are electronic ones, extrapolated to no smearing, with no zero-point, thermal or entropy terms and no spin–orbit coupling. They hold for this slab and coverage, and the slab's size wasn't varied for this case.", "The face is one ideal slab, without steps, defects or impurities other than any that its description names, and it carries one such molecule in each cell.", "These are calculated steps on ideal slabs, and no forecast of whether or where a film grows, even where the methods agree. A rule that we built on such steps called 22 of 50 published cases of selective deposition rightly (44%), where always saying “no selectivity” gets 25."], "binding": {"value": {"quantity": "adsorption energy, which is negative where it binds. With its sign turned it's the barrier to desorption, if none lies in the way of adsorption", "eV": {"r²SCAN+rVV10": -2.82, "optB88-vdW": -2.22, "rev-vdW-DF2": -2.21, "RPBE": 0.0}, "agreement": "The slab's 3 methods with dispersion agree on the sign, and span 0.61 eV, or 22% of r²SCAN+rVV10's value."}, "relaxed_poses_above_the_lowest_in_r²SCAN+rVV10_eV": "0.00, 0.00, 0.00, 0.03, 0.04. These are the relaxations' own energies, before any search for a lower magnetic state.", "held_by": "3 bonds between its C and the face's Ru and 2 bonds between its O and the face's Ru", "shortest_distances_Å": {"its C to the face's Ru": 2.11, "its O to the face's Ru": 2.04}, "its_most_stretched_bond": "O–C, by 12%", "states": {"the surface alone": {"bonded_neighbours_Å": {"Ru52": "9 Ru at 2.57 to 2.70", "Ru53": "9 Ru at 2.57 to 2.70"}, "bader_charges_e": {"Ru52": -0.06, "Ru53": -0.06}, "work_function_eV": 5.15, "d_band_centres_from_the_fermi_level_eV": {"Ru52": -1.65, "Ru53": -1.65}, "dipole_e_Å": 0.02}, "the free molecule": {"bonded_neighbours_Å": {"O65": "C66 1.23", "C68": "O69 1.31, C67 1.36, C70 1.52", "F71": "C70 1.34"}, "bader_charges_e": {"O65": -1.15, "C68": 0.7, "F71": -0.67}, "homo_lumo_gap_eV": {"r²SCAN+rVV10": 3.76}}, "the bound molecule": {"bonded_neighbours_Å": {"Ru52": "C68 2.11, C67 2.25, 9 Ru at 2.62 to 2.84", "Ru53": "O65 2.04, 9 Ru at 2.53 to 2.84", "O65": "C66 1.39, Ru53 2.04", "C68": "O69 1.42, C67 1.44, C70 1.50, Ru52 2.11", "F71": "C70 1.35"}, "bader_charges_e": {"Ru52": 0.09, "Ru53": 0.24, "O65": -1.09, "C68": 0.39, "F71": -0.69, "sum over the atoms from the gas": -1.09}, "work_function_eV": 5.23, "dipole_e_Å": -0.05}}, "vibrations": {"method": "r²SCAN+rVV10, harmonic, with imaginary wavenumbers written as negative", "moving_atoms": "C5H2F6O2", "zero_point_energy_less_the_reactants_eV": -0.04, "wavenumbers_per_cm": [3126, 2932, 1457, 1370, 1260, 1225, 1218, 1170, 1150, 1122, 1099, 1060, 994, 972, 902, 897, 805, 764, 754, 705, 671, 620, 580, 568, 529, 510, 485, 443, 402, 390, 340, 326, 312, 275, 225, 220, 203, 151, 109, 92, 81, 65, 60, 57, 47]}, "positions_Å": "Ru49 -4.03 10.11 12.36; Ru52 -2.74 7.73 12.39; Ru53 -1.29 10.17 12.27; Ru56 -0.01 7.85 12.38; O65 -0.96 9.94 14.27; C66 -0.61 8.60 14.34; C67 -1.77 7.70 14.42; C68 -3.13 8.18 14.42; O69 -3.45 9.56 14.53; C70 -4.14 7.41 15.23; F71 -3.98 6.08 15.11; F72 -5.41 7.70 14.82; F73 -4.09 7.71 16.52; C74 0.43 8.39 15.42; F75 0.82 7.10 15.52; F76 1.54 9.14 15.20; F77 -0.04 8.75 16.63; H78 -1.61 6.72 14.85; H79 -2.54 9.99 14.62"}, "reactions": [{"sort": "scission of one of its C–H bonds", "equation": "Hhfac → C₅HF₆O₂* + H*, by C–H scission", "reacting_bonds": {"where_the_path's_search_began": "at a C bonded to two C and one H, with the molecule's H brought to a Ru atom bonded to nine Ru, and its C to a Ru atom bonded to nine Ru", "bonds_to_break": ["C67–H78"], "pairs_that_the_search_drew_together": ["H78–Ru51", "C67–Ru56"]}, "outcome": "One saddle was found on the path.", "values": [{"quantity": "barrier, from the bound molecule to the highest saddle", "eV": {"r²SCAN+rVV10": 0.77, "optB88-vdW": 0.76, "rev-vdW-DF2": 0.69, "RPBE": 0.64}, "agreement": "The slab's 3 methods with dispersion span 0.08 eV, or 10% of r²SCAN+rVV10's value."}, {"quantity": "energy of the highest saddle, from the reactants apart", "eV": {"r²SCAN+rVV10": -2.05, "optB88-vdW": -1.46, "rev-vdW-DF2": -1.52, "RPBE": 0.64}, "agreement": "The slab's 3 methods with dispersion agree on the sign, and span 0.59 eV, or 29% of r²SCAN+rVV10's value. RPBE, without dispersion, has the opposite sign to r²SCAN+rVV10."}, {"quantity": "reaction energy with all the products on the surface, from the reactants apart", "eV": {"r²SCAN+rVV10": -2.72, "optB88-vdW": -2.1, "rev-vdW-DF2": -2.16, "RPBE": -0.01}, "agreement": "The slab's 3 methods with dispersion agree on the sign, and span 0.62 eV, or 23% of r²SCAN+rVV10's value."}], "states": [{"state": "the path's start", "is": "a minimum", "energy_eV": -2.55, "lengths_Å": {"C67–H78": 1.12, "H78–Ru51": 3.38, "C67–Ru56": 2.51}, "bonded_neighbours_Å": {"Ru51": "O65 2.03, 9 Ru at 2.59 to 2.74", "Ru56": "C67 2.51, 9 Ru at 2.57 to 2.74", "C67": "H78 1.12, C66 1.47, C68 1.49, Ru52 2.19, Ru56 2.51", "H78": "C67 1.12"}, "bader_charges_e": {"Ru51": 0.26, "Ru56": 0.03, "C67": -0.21, "H78": 0.04, "sum over the atoms from the gas": -1.13}, "work_function_eV": 5.22, "dipole_e_Å": -0.04, "other_bonds_since_the_reactants": "Ru49–O69, Ru51–O65, Ru52–C66, Ru52–C67 and Ru53–C68 formed"}, {"state": "the saddle", "is": "a saddle", "energy_eV": -2.05, "lengths_Å": {"C67–H78": 1.63, "H78–Ru51": 3.33, "C67–Ru56": 2.18}, "imaginary_wavenumber_per_cm": 902, "bonded_neighbours_Å": {"Ru51": "O65 2.01, 9 Ru at 2.58 to 2.74", "Ru56": "H78 1.66, C67 2.18, 9 Ru at 2.67 to 2.74", "C67": "C66 1.44, C68 1.50, Ru52 2.12, Ru56 2.18", "H78": "Ru56 1.66"}, "bader_charges_e": {"Ru51": 0.27, "Ru56": 0.09, "C67": -0.27, "H78": -0.02, "sum over the atoms from the gas": -1.21}, "work_function_eV": 5.34, "dipole_e_Å": -0.11, "other_bonds_since_the_reactants": "Ru49–O69, Ru51–O65, Ru52–C66, Ru52–C67 and Ru53–C68 formed"}, {"state": "the path's end", "is": "a minimum", "energy_eV": -2.72, "lengths_Å": {"C67–H78": 3.09, "H78–Ru51": 3.3, "C67–Ru56": 2.15}, "bonded_neighbours_Å": {"Ru51": "O65 2.01, 9 Ru at 2.59 to 2.73", "Ru56": "H78 1.85, C67 2.15, 9 Ru at 2.67 to 2.77", "C67": "C66 1.43, C68 1.49, Ru52 2.11, Ru56 2.15", "H78": "Ru56 1.85, Ru60 1.91, Ru55 1.93"}, "bader_charges_e": {"Ru51": 0.27, "Ru56": 0.21, "C67": -0.3, "H78": -0.28, "sum over the atoms from the gas": -1.52}, "work_function_eV": 5.43, "dipole_e_Å": -0.15, "other_bonds_since_the_reactants": "Ru49–O69, Ru51–O65, Ru52–C66, Ru52–C67, Ru53–C68, Ru55–H78, Ru56–H78 and Ru60–H78 formed"}], "vibrations_at_its_top": {"method": "r²SCAN+rVV10, harmonic, with imaginary wavenumbers written as negative", "moving_atoms": "C5H2F6O2Ru", "zero_point_energy_less_the_reactants_eV": -0.21, "wavenumbers_per_cm": [3630, 1865, 1330, 1284, 1247, 1207, 1144, 1132, 1126, 1100, 1079, 1035, 944, 834, 761, 752, 688, 665, 636, 580, 574, 545, 538, 527, 524, 515, 468, 428, 398, 373, 321, 315, 263, 247, 211, 200, 185, 175, 171, 156, 113, 77, 65, 56, 53, 44, 43, -903]}, "positions_Å": {"the saddle": "Ru49 -4.02 10.13 12.35; Ru51 -1.34 5.44 12.32; Ru52 -2.74 7.71 12.35; Ru53 -1.35 10.14 12.28; Ru56 0.00 7.81 12.42; O65 -1.52 5.79 14.29; C66 -2.13 6.98 14.42; C67 -1.48 8.19 13.98; C68 -1.74 9.63 14.27; O69 -3.13 10.03 14.45; C70 -0.97 10.25 15.41; F71 0.35 9.99 15.34; F72 -1.41 9.77 16.60; F73 -1.12 11.58 15.46; C74 -3.16 6.82 15.53; F75 -3.97 7.90 15.74; F76 -3.98 5.79 15.26; F77 -2.56 6.56 16.69; H78 0.12 7.87 14.07; H79 -3.58 9.41 15.05", "the path's end": "Ru49 -4.02 10.13 12.35; Ru51 -1.36 5.44 12.32; Ru52 -2.74 7.71 12.33; Ru53 -1.35 10.14 12.28; Ru55 1.36 5.44 12.32; Ru56 -0.04 7.82 12.42; Ru60 2.69 7.80 12.33; O65 -1.52 5.78 14.29; C66 -2.09 6.97 14.45; C67 -1.50 8.18 13.97; C68 -1.77 9.61 14.26; O69 -3.16 10.04 14.45; C70 -0.97 10.22 15.39; F71 0.34 9.93 15.29; F72 -1.39 9.74 16.58; F73 -1.08 11.56 15.44; C74 -3.13 6.81 15.55; F75 -3.92 7.90 15.79; F76 -3.99 5.81 15.25; F77 -2.55 6.51 16.71; H78 1.31 7.03 13.41; H79 -3.61 9.42 15.04"}}, {"sort": "scission of its O–H bond", "equation": "Hhfac → hfac* + H*, by O–H scission", "reacting_bonds": {"where_the_path's_search_began": "over one Ru atom", "bonds_to_break": ["O69–H79"], "pairs_that_the_search_drew_together": ["H79–Ru55", "O69–Ru55"]}, "outcome": "One saddle was found on the path. The product has a lower form, which a learned potential found and DFT relaxed, and the way to it wasn't calculated. The reaction energy is that form's.", "values": [{"quantity": "barrier, from the bound molecule to the highest saddle", "eV": {"r²SCAN+rVV10": 0.81, "optB88-vdW": 0.79, "rev-vdW-DF2": 0.74, "RPBE": 0.8}, "agreement": "The slab's 3 methods with dispersion span 0.07 eV, or 9% of r²SCAN+rVV10's value."}, {"quantity": "energy of the highest saddle, from the reactants apart", "eV": {"r²SCAN+rVV10": -2.01, "optB88-vdW": -1.43, "rev-vdW-DF2": -1.47, "RPBE": 0.8}, "agreement": "The slab's 3 methods with dispersion agree on the sign, and span 0.58 eV, or 29% of r²SCAN+rVV10's value. RPBE, without dispersion, has the opposite sign to r²SCAN+rVV10."}, {"quantity": "reaction energy with all the products on the surface, from the reactants apart", "eV": {"r²SCAN+rVV10": -3.21, "optB88-vdW": -2.56, "rev-vdW-DF2": -2.55, "RPBE": -0.27}, "agreement": "The slab's 3 methods with dispersion agree on the sign, and span 0.66 eV, or 21% of r²SCAN+rVV10's value. RPBE, without dispersion, has the same sign as r²SCAN+rVV10."}], "states": [{"state": "the saddle", "is": "a saddle", "energy_eV": -2.01, "lengths_Å": {"O69–H79": 1.34, "H79–Ru55": 1.98, "O69–Ru55": 2.13}, "imaginary_wavenumber_per_cm": 1347, "bonded_neighbours_Å": {"Ru55": "H79 1.98, O69 2.13, 9 Ru at 2.56 to 2.76", "O69": "C68 1.37, Ru55 2.13", "H79": "Ru55 1.98, Ru56 1.99"}, "bader_charges_e": {"Ru55": 0.19, "O69": -1.03, "H79": 0.2, "sum over the atoms from the gas": -1.29}, "work_function_eV": 5.4, "dipole_e_Å": -0.14, "other_bonds_since_the_reactants": "Ru53–O65, Ru56–C66, Ru56–H79, Ru57–O65, Ru60–C67 and Ru60–C68 formed"}, {"state": "the settled product", "bonded_neighbours_Å": {"Ru55": "O69 2.01, 9 Ru at 2.58 to 2.73", "O69": "C68 1.33, Ru55 2.01", "H79": "Ru51 1.89, Ru62 1.90, Ru63 1.90"}, "bader_charges_e": {"Ru55": 0.26, "O69": -1.08, "H79": -0.28}, "work_function_eV": 5.43, "dipole_e_Å": -0.16}]}], "rates": {"about": "Rates are by transition-state theory, from each named method's energies on r²SCAN+rVV10's structures, with a value for each temperature. The spread is the range of the methods' logarithms. rev-vdW-DF2 and optB88-vdW are close kin, so their agreement shows little. Gases are ideal, with their translation, rigid rotation, symmetry number and spin. Calculated vibrations are r²SCAN+rVV10's harmonic ones, of the whole molecule and of the surface's light atoms that it engages. A small imaginary one counts as real, and any under 50 cm⁻¹ is raised to that. Estimated vibrations come from a rule of ours, which turns a gas's rigid motions into soft vibrations and is fitted to calculated ones, so their prefactors are only typical ones. On 919 calculated states, most of them outside that fit, it misses the free energy's thermal part by 12% on average (about 13-fold in a rate at 280 °C), and by far more with bulky ligands, so it's shifted to match a like calculated state where there is one. Every site is taken to cover 0.2 nm², to match the calculated one, to ignore its neighbours and to trap each molecule that strikes it while it's empty. Desorption follows from that by detailed balance. “At once” marks a constant over kT/h, about 10¹³ s⁻¹, where this theory fails and no spread is given. A reaction's rate is how fast an unreacted site is converted for good, if that were its only reaction. A product can fall back until its by-product leaves, or until a further step uses it up, which is assumed to take a second. Only the time that a site spends unreacted is counted, so a rate can exceed that step's. An H atom that splits off an arriving molecule on a metal is assumed not to return. The rate includes the wait for a molecule, so it can't exceed the collisions, and methods that all reach that limit may still differ on the barrier. Tunnelling, other conformers and a weakly bound molecule's free gliding are left out, so the spread isn't the whole error. These are single steps on an ideal face, and not rates of growth.", "celsius": [150, 250, 350, 450], "gas_pressure_Pa": 10, "log10_collisions_with_a_site_per_second": [4.2, 4.2, 4.2, 4.1], "the_whole_molecule": {"vibrations": "calculated", "entropy_of_adsorption_J_per_mol_K_at_250_C_and_1_bar": -228, "desorption": {"log10_prefactor_per_second_at_250_C": 19.9, "arrhenius_activation_energy_eV_at_250_C": {"r²SCAN+rVV10": 2.8, "rev-vdW-DF2": 2.19, "optB88-vdW": 2.2}, "log10_rate_constant_per_second": {"r²SCAN+rVV10": [-13.5, -7.1, -2.8, 0.3], "rev-vdW-DF2": [-6.2, -1.2, 2.1, 4.6], "optB88-vdW": [-6.4, -1.3, 2.1, 4.5], "spread": [7.3, 5.9, 4.9, 4.3]}}, "log10_share_of_sites_taken_if_it_did_not_react": {"r²SCAN+rVV10": [0.0, 0.0, 0.0, 0.0], "rev-vdW-DF2": [0.0, 0.0, 0.0, -0.6], "optB88-vdW": [0.0, 0.0, 0.0, -0.5], "spread": [0.0, 0.0, 0.0, 0.6]}}, "reactions": [{"equation": "Hhfac → C₅HF₆O₂* + H*, by C–H scission", "note": "By r²SCAN+rVV10 at 150 °C its H could return within a second, so its rate holds only if that H is carried off.", "vibrations": "calculated", "over_its_transition_state_from_the_bound_molecule": {"log10_prefactor_per_second_at_250_C": 13.9, "arrhenius_activation_energy_eV_at_250_C": {"r²SCAN+rVV10": 0.66, "rev-vdW-DF2": 0.59, "optB88-vdW": 0.66}, "log10_rate_constant_per_second": {"r²SCAN+rVV10": [6.0, 7.5, 8.5, 9.3], "rev-vdW-DF2": [6.9, 8.2, 9.1, 9.8], "optB88-vdW": [6.0, 7.5, 8.5, 9.3], "spread": [0.9, 0.7, 0.6, 0.5]}}, "log10_reverse_rate_constant_per_second": {"r²SCAN+rVV10": [5.0, 6.6, 7.6, 8.4], "rev-vdW-DF2": [5.4, 6.9, 7.9, 8.6], "optB88-vdW": [5.3, 6.8, 7.9, 8.6], "spread": [0.4, 0.3, 0.3, 0.2]}, "log10_chance_that_a_colliding_molecule_reacts_before_it_leaves": {"r²SCAN+rVV10": [0.0, 0.0, 0.0, 0.0], "rev-vdW-DF2": [0.0, 0.0, 0.0, 0.0], "optB88-vdW": [0.0, 0.0, 0.0, 0.0], "spread": [0.0, 0.0, 0.0, 0.0]}, "log10_rate_per_site_per_second_if_it_were_the_only_reaction": {"r²SCAN+rVV10": [4.2, 4.2, 4.2, 4.1], "rev-vdW-DF2": [4.2, 4.2, 4.2, 4.1], "optB88-vdW": [4.2, 4.2, 4.2, 4.1], "spread": [0.0, 0.0, 0.0, 0.0]}}, {"equation": "Hhfac → hfac* + H*, by O–H scission", "vibrations": "calculated and estimated", "over_its_transition_state_from_the_bound_molecule": {"log10_prefactor_per_second_at_250_C": 13.2, "log10_rate_constant_per_second": {"r²SCAN+rVV10": [5.3, 6.8, 7.8, 8.6], "rev-vdW-DF2": [6.2, 7.5, 8.4, 9.1], "optB88-vdW": [5.5, 7.0, 8.0, 8.7], "spread": [0.9, 0.7, 0.6, 0.5]}}, "log10_rate_per_site_per_second_if_it_were_the_only_reaction": {"r²SCAN+rVV10": [4.2, 4.2, 4.2, 4.1], "rev-vdW-DF2": [4.2, 4.2, 4.2, 4.1], "optB88-vdW": [4.2, 4.2, 4.2, 4.1], "spread": [0.0, 0.0, 0.0, 0.0]}}]}, "run_times": ["placing of the adsorbate's starts, by geometry alone: 2 s on 4 vCPUs (Intel Xeon).", "relaxations with a learned potential, and not DFT, 2 runs (79 atoms): 1 to 46 s each on one shared H100.", "anneals by molecular dynamics, and relaxations with a learned potential, and not DFT, 3 runs (79 atoms): 33 to 64 s each on one shared H100.", "search for poses with the learned potential PET-MAD-S 1.6.0 and D3 (79 atoms): 954 s on 16 vCPUs (AMD EPYC).", "r²SCAN+rVV10 relaxation, with the learned potential PET-MAD choosing the steps, 8 runs (64 to 79 atoms): 79 to 343 s each on 16 vCPUs (AMD EPYC).", "r²SCAN+rVV10 single point, with a search for lower electronic states, 10 runs (64 to 79 atoms): 596 to 1,078 s each on 16 vCPUs (AMD EPYC).", "r²SCAN+rVV10 relaxation of a molecule in the DFT code, with the learned potential PET-MAD choosing the steps (15 atoms): 28 s on 8 vCPUs (AMD EPYC).", "r²SCAN+rVV10 single point of a molecule in the DFT code, with a search for lower electronic states (15 atoms): 30 s on 8 vCPUs (AMD EPYC).", "search for the step's paths with the learned potential PET-MAD and D3(BJ), 2 runs (79 atoms): 1,440 to 1,807 s each on 16 vCPUs (AMD EPYC, Intel Xeon).", "r²SCAN+rVV10 search for saddles and their ends in the DFT code, with the learned potential PET-MAD choosing the steps, 2 runs (79 atoms): 1,736 to 2,261 s each on 16 vCPUs (AMD EPYC).", "rev-vdW-DF2 single point of a molecule in the DFT code, with a search for lower electronic states (15 atoms): 26 s on 8 vCPUs (AMD EPYC).", "optB88-vdW single point of a molecule in the DFT code, with a search for lower electronic states (15 atoms): 75 s on 8 vCPUs (Intel Xeon).", "RPBE single point of a molecule in the DFT code, with a search for lower electronic states (15 atoms): 11 s on 8 vCPUs (AMD EPYC).", "rev-vdW-DF2 single point, with a search for lower electronic states, 3 runs (64 to 79 atoms): 308 to 674 s each on 16 vCPUs (AMD EPYC, Intel Xeon).", "optB88-vdW single point, with a search for lower electronic states, 3 runs (64 to 79 atoms): 315 to 484 s each on 16 vCPUs (AMD EPYC).", "RPBE single point, with a search for lower electronic states, 3 runs (64 to 79 atoms): 233 to 304 s each on 16 vCPUs (AMD EPYC).", "rev-vdW-DF2 single points on 3 structures in the DFT code, with a search for lower electronic states, 2 runs (79 atoms): 1,049 to 1,150 s each on 16 vCPUs (AMD EPYC).", "optB88-vdW single points on 3 structures in the DFT code, with a search for lower electronic states, 2 runs (79 atoms): 956 to 1,305 s each on 16 vCPUs (AMD EPYC).", "RPBE single points on 3 structures in the DFT code, with a search for lower electronic states, 2 runs (79 atoms): 1,137 to 1,186 s each on 16 vCPUs (AMD EPYC).", "r²SCAN+rVV10 force constants by finite differences in the DFT code, 9 runs (64 to 79 atoms): 266 to 2,142 s each on 16 vCPUs (AMD EPYC).", "r²SCAN+rVV10 force constants by finite differences in the DFT code (15 atoms): 418 s on 8 vCPUs (AMD EPYC)."]}